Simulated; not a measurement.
{"formula": "LiTlY2S4", "space_group": "Cmcm", "property": "relaxed structure and formation energy", "method": {"name": "r²SCAN", "program": "our DFT code", "known_error": "On compounds other than oxides and halides in our tests, it missed measured formation enthalpies by 0.06 eV per atom and volumes by 1.6% on average. Its competing phases and elements may have used any of our builds. Put on one zero, their energies agreed within 0.13 meV per atom in nine of ten, but about one magnetic run in fifty ended in another state."}, "notes": ["A learned potential took the relaxation's first steps, and DFT finished it. No distortion of lower symmetry was looked for, except any that an order of spins or orbitals brings, so the crystal may be unstable against one.", "The values with spin–orbit coupling rest on a further run, with no atom moved. All the others leave it out. In our tests on six compounds, our DFT code and VASP differed by 0.01 eV per atom on average in the coupling's effect on the formation energy.", "The hull is built from a list of measured and predicted phases of these elements, in the same method. Most of those were relaxed by a learned potential and then loosely by DFT, which in a few left the potential's cell as it was.", "In our tests the cohesive energies of 22 transition metals missed by 0.4 eV per atom on average, and a compound carries its elements' errors in proportion.", "Without spin–orbit coupling, which lowers free atoms of Tl, Pb, Bi and Po, the cohesive energy is too high.", "A label such as S1 counts that element's sites, in the structure's order.", "Our list of phases has no other structure of this formula, so none was compared.", "The gap in r²SCAN is typically 20 to 30% too narrow, by our tests."], "structure": {"cell": {"a": 4.011, "b": 13.414, "c": 14.012}, "sites": [["Li", "4c", 0, 0.1736, 0.25], ["Tl", "4c", 0, 0.8994, 0.25], ["Y", "8f", 0, 0.3655, 0.5606], ["S", "4a", 0, 0, 0], ["S", "4c", 0, 0.5777, 0.25], ["S", "8f", 0, 0.2624, 0.1061]], "relaxed_in": "r²SCAN", "before_relaxation": {"source": "a calculated one from the Alexandria database", "space_group": "Cmcm", "cell": {"a": 4.023, "b": 13.479, "c": 14.076}, "sites": [["Li", "4c", 0, 0.1735, 0.25], ["Tl", "4c", 0, 0.8995, 0.25], ["Y", "8f", 0, 0.3657, 0.5606], ["S", "4a", 0, 0, 0], ["S", "4c", 0, 0.5777, 0.25], ["S", "8f", 0, 0.262, 0.1057]]}}, "values": {"formation_energy_eV_per_atom": -1.901, "energy_above_hull_meV_per_atom": 26, "cohesive_energy_eV_per_atom": 4.87, "band_gap_eV": 1.88, "gap_is_direct": false, "least_direct_gap_eV": 2.19, "density_g_per_cm3": 4.56, "volume_Å3_per_atom": 23.56, "magnetic_order": "none", "formation_energy_with_spin_orbit_eV_per_atom": -1.881, "band_gap_with_spin_orbit_eV": 1.86, "least_direct_gap_with_spin_orbit_eV": 2.17, "dimensions_of_bonding": 3, "is_polar": false, "nearest_neighbours_Å": {"Li–S": 2.34, "Y–S": 2.71, "Tl–S": 3.12}, "neighbours": {"Li": "4 S (2 at 2.34 and 2 at 2.38 Å) [LiS₄ tetrahedron, angles 106 to 119°]", "Tl": "6 S (2 at 3.12 and 4 at 3.39 Å) [2 more S at 3.75 Å]", "Y": "6 S at 2.71 to 2.83 Å [YS₆ octahedron, angles 83 to 96°]", "S1": "4 Y at 2.83 Å", "S2": "2 Li at 2.38 Å (115° apart), 2 Y at 2.76 Å and 2 Tl at 3.12 Å", "S3": "1 Li at 2.34 Å, 3 Y (2 at 2.71 and 1 at 2.72 Å) and 2 Tl at 3.39 Å"}, "shortest_distances_of_other_pairs_Å": {"Li–Y": 3.37, "Li–Tl": 3.63, "Y–Y": 3.99}, "lowest_mixture_of_other_formulas": [{"formula": "LiYS2", "space_group": "R-3m", "share_of_atoms": 0.5, "formation_energy_eV_per_atom": -2.123, "structure_is_from": "the Materials Project"}, {"formula": "TlYS2", "space_group": "R-3m", "share_of_atoms": 0.5, "formation_energy_eV_per_atom": -1.732, "structure_is_from": "the Materials Project"}], "energy_above_that_mixture_meV_per_atom": 26}, "notes_on_the_results": {"notes": ["Through its 4 S, Li shares edges with 3 Tl and 4 Y, and corners with 2 Li (Li–S–Li 115°), 2 Tl and 2 Y. Through its 6 S, Tl shares faces with 2 Tl, edges with 3 Li and 2 Y, and corners with 2 Li and 12 Y. Through its 6 S, Y shares edges with 2 Li, 1 Tl and 5 Y, and corners with 1 Li, 6 Tl and 3 Y (Y–S–Y 148 to 180°).", "The formation energy is relative to bcc Li, hcp Tl, hcp Y (ferromagnetic in r²SCAN, unlike the real metal; the moments lower that metal by about 40 meV per Y atom) and orthorhombic S₈.", "No moments survive from a start with parallel spins.", "The band gap is indirect, from Γ to the zone-boundary point k = (0, 1, 0). The least direct gap lies at a point near k = (0, 0.84, 0). Here k is in the reciprocal axes of the conventional cell."]}, "run_times": {"relaxation_and_ground_state": ["The learned potential PET-MAD, first guess at the structure, which DFT may not use (16 atoms): 16 s on 4 vCPUs (Intel Xeon).", "Our DFT code, r²SCAN single point, 2 runs (16 atoms): 14 s (20 k-points) and 26 s (24 k-points, spin-polarised) on 4 vCPUs (Intel Xeon).", "Our DFT code, r²SCAN relaxation (16 atoms, 24 k-points, 7 steps): 31 s on 4 vCPUs (Intel Xeon).", "Our DFT code, r²SCAN relaxation (16 atoms, 96 k-points, 2 steps): 12 s on 16 vCPUs (Intel Xeon).", "Our DFT code, r²SCAN single point with band energies (16 atoms, 24 k-points, bands at 60 k-points): 11 s on 16 vCPUs (Intel Xeon).", "Our DFT code, r²SCAN single point with band energies, 2 runs (16 atoms, 24 k-points, bands at 10 k-points): 14 s each on 4 vCPUs (Intel Xeon).", "Our DFT code, r²SCAN+SOC single point with band energies (16 atoms, 20 k-points, bands at 10 k-points): 15 s on 16 vCPUs (Intel Xeon).", "Together these used 18 vCPU-minutes."]}}